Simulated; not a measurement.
{"formula": "MgTa2O6", "space_group": "Pmn2_1", "property": "lattice thermal conductivity", "of": {"temperature_K": 600}, "method": {"name": "the phonons' Boltzmann equation with three-phonon, four-phonon and isotope scattering, and wave-like tunnelling between branches, on forces from r²SCAN", "program": "The DFT code, phono3py 4.13 and FourPhonon 1.3, with our own scripts for the force constants", "known_error": "In our test of r²SCAN near 300 K on 7 crystals with such strongly damped phonons, it was typically a factor of 1.4 from the measured value, and mostly too low."}, "notes": ["The crystal is taken as perfectly ordered, and any mixing of its elements on one kind of site, as in a solid solution, would usually lower the conductivity, and greatly if their masses differ widely.", "The conductivity is a mean over directions, for the perfect lattice as it is at 0 K, whether or not that survives to this temperature.", "The force constants were fitted to the forces in 78 randomly displaced supercells, with Born charges found by perturbation theory with r²SCAN.", "The strongest bonds set the cubic forces' share, which says little of a loosely held atom.", "The carriers' medians are weighted by the heat that each mode carries, and that of the free path needn't be the product of the other two. These medians follow whichever modes still carry the heat, so more scattering can raise them.", "Branches are counted from the lowest at each wavevector.", "The phonons' mesh has 405 wavevectors, and a listed mode's share of the heat is that of all its equivalent wavevectors together. The modes nearest Γ also stand for the longer waves that the mesh misses, so their shares, and those of the lowest frequencies, depend on the mesh.", "Tunnelling between branches is in the conductivity, and is left out of the shares of the heat and of the medians.", "Wavevectors q are in the reciprocal axes of the conventional cell.", "The values leave out spin–orbit coupling.", "The remaining notes are on the crystal's structure and ground state.", "In a wide-gap oxide of Ti, V, Nb, Ta, Mo or W, the gap in r²SCAN is typically 0 to 15% below the measured edge of absorption, by our tests."], "caution": "Some of these results are doubtful; see the notes after them.", "values": {"conductivity_W_per_m_K": 2.9, "conductivity_by_axis_W_per_m_K": {"a": 3.6, "b": 2.6, "c": 2.5}, "isotopically_pure_conductivity_W_per_m_K": 2.9, "conductivity_in_100_nm_grains_W_per_m_K": 2.6, "conductivity_by_axis_within_one_100_nm_grain_W_per_m_K": {"a": 3.2, "b": 2.5, "c": 2.2}, "frequency_below_which_heat_is_carried_in_100_nm_grains_cm-1": {"50%": 84, "90%": 213}, "percent_of_heat_by_the_lowest_three_branches_in_100_nm_grains": 55, "lattice_thermal_diffusivity_mm2_per_s": 0.9, "isochoric_heat_capacity_MJ_per_m3_K": 3.23, "heat_carriers": {"median_free_path_nm": 5.6, "median_speed_km_per_s": 2.9, "median_lifetime_ps": 1.8, "percent_of_heat_capacity_that_carries_half_the_heat": 1.8}, "frequency_below_which_heat_is_carried_cm-1": {"50%": 79, "90%": 177}, "percent_of_heat_by_frequency_cm-1": {"0 to 50": 24, "50 to 100": 47, "100 to 150": 16, "150 to 200": 4, "200 to 250": 2, "250 to 300": 1, "300 to 350": 1, "350 to 400": 1, "over 400": 4}, "percent_of_heat_by_branch": {"1": 19, "2": 22, "3": 19, "4": 10, "5": 9, "6": 7, "7 to 54": 15}, "modes_that_carry_the_most_heat": [{"branch": 2, "at": "q = (1/5, 0, 0)", "equivalent_wavevectors": 2, "frequency_cm-1": 28, "speed_km_per_s": 2.9, "lifetime_ps": 44, "percent_of_heat": 3.9}, {"branch": 3, "at": "q = (0, 0, 1/9)", "equivalent_wavevectors": 2, "frequency_cm-1": 39, "speed_km_per_s": 5.2, "lifetime_ps": 13, "percent_of_heat": 2.8}, {"branch": 4, "at": "q = (1/5, 1/9, 1/9)", "equivalent_wavevectors": 8, "frequency_cm-1": 77, "speed_km_per_s": 5.4, "lifetime_ps": 2.8, "percent_of_heat": 2.2}, {"branch": 3, "at": "q = (1/5, 0, 0)", "equivalent_wavevectors": 2, "frequency_cm-1": 65, "speed_km_per_s": 7.0, "lifetime_ps": 3.7, "percent_of_heat": 1.9}, {"branch": 3, "at": "q = (1/5, 0, 1/9)", "equivalent_wavevectors": 4, "frequency_cm-1": 70, "speed_km_per_s": 6.0, "lifetime_ps": 3.3, "percent_of_heat": 1.9}, {"branch": 1, "at": "q = (0, 0, 1/9)", "equivalent_wavevectors": 2, "frequency_cm-1": 22, "speed_km_per_s": 2.8, "lifetime_ps": 29, "percent_of_heat": 1.8}, {"branch": 1, "at": "q = (1/5, 1/9, 1/9)", "equivalent_wavevectors": 8, "frequency_cm-1": 39, "speed_km_per_s": 2.6, "lifetime_ps": 8.0, "percent_of_heat": 1.5}, {"branch": 2, "at": "q = (1/5, 0, 1/9)", "equivalent_wavevectors": 4, "frequency_cm-1": 41, "speed_km_per_s": 3.5, "lifetime_ps": 7.8, "percent_of_heat": 1.5}], "heat_capacity_weighted_anharmonic_linewidth_percent_of_frequency": 6.8, "cubic_forces_at_classical_thermal_displacements_percent_of_harmonic": 19, "four_phonon_percent_of_heat_carrying_phonons_scattering": 12, "tunnelling_percent_of_conductivity": 28}, "structure": {"cell": {"a": 7.501, "b": 5.493, "c": 5.149}, "sites": [["Mg", "2a", 0, 0.1768, 0], ["Ta", "4b", 0.2475, 0.7387, 0.0233], ["O", "2a", 0, 0.2713, 0.3865], ["O", "2a", 0, 0.7882, 0.1299], ["O", "4b", 0.1827, 0.4356, 0.8545], ["O", "4b", 0.1919, 0.9777, 0.7609]], "relaxed_in": "r²SCAN", "starting_structure": "a calculated one from the Alexandria database"}, "ground_state": {"method": "r²SCAN", "program": "dft", "energy_above_hull_meV_per_atom": 77, "magnetic_order": "none"}, "notes_on_the_results": {"notes": ["The conductivity would be 10% higher without four-phonon scattering, and unchanged in the relaxation-time approximation.", "Our own correction for the longest sound waves, which phono3py's mesh samples poorly, gives 9% of the conductivity.", "The grains' walls are taken to scatter every phonon. The conductivity in grains includes 0.83 W/(m K) of tunnelling, which was calculated again with the walls' scattering added to the modes' widths. The values by axis within one grain include tunnelling.", "Tunnelling isn't calculated again for the mean values without four-phonon scattering and with one isotope of each element, but is held at 0.83 W/(m K).", "By the fitted force constants, the lowest optical mode at Γ is 59 cm⁻¹, with 98% of its kinetic energy on Ta; and the lowest mode of the waves that double the cell, at q = (0, 1/2, 0), is 54 cm⁻¹, moving the atoms mostly along a, with 94% of its kinetic energy on Ta. A mode can be low because its atoms are heavy, so these shares needn't show which atom is held most loosely.", "At 600 K its phonons are strongly damped. Heat then also shifts their frequencies, which is left out, and can change the value by a third or more.", "A separate calculation of its harmonic spectrum, by frozen waves, found no imaginary mode at its own wavevectors.", "The remaining notes are on the crystal's structure and ground state.", "The crystal lies 77 meV per atom above another structure of this formula, one built by analogy with a form of CdTa₂O₆, in space group Pbcn.", "Another structure of this formula, a measured one (COD 2002433) in space group P4_2/mnm, lies 71 meV per atom below the crystal."]}, "run_times": {"this_property": ["Drawing of randomly displaced supercells: 3 s on 4 vCPUs (Intel Xeon).", "r²SCAN single point, 64 runs: from 5 s (54 atoms, 2×2×2 k-mesh) to 22 s (90 atoms, 6 k-points) on 16 vCPUs, summing to 13 min.", "r²SCAN single point, 18 runs: from 17 s (54 atoms, 6 k-points) to 22 s (72 atoms, 4 k-points) on 4 vCPUs (AMD EPYC), summing to 5.9 min.", "r²SCAN DFPT permittivity and Born charges with their ground state (18 atoms, 54 k-points, further k-points of its own for the field's response): 21 s on 16 vCPUs (AMD EPYC).", "phono3py and FourPhonon, phonon Boltzmann transport with three-phonon scattering and randomly sampled four-phonon processes, after a fit of force constants to given forces (18 atoms, 405 three-phonon q-points): 3.4 min on 16 vCPUs (AMD EPYC).", "Together these used 4.8 vCPU-hours."]}}